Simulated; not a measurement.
{"step": "TiCl4* → TiCl3* + Cl*", "face": "Ti₅Si₃(0001)", "about": "Part of a network of reactions for the thermal atomic layer deposition of Ti5Si3 on itself. The slab was cut from the crystal at rev-vdW-DF2's lattice (a = 7.444, c = 5.105 Å), and is 7.7 Å thick, with its lowest 53% of atoms held and Si and Ti outermost. In rev-vdW-DF2 it had the lowest surface energy of 13 endings of 3 low-index faces that aren't polar, each in its smallest cell, at chemical potentials midway between those of the film's equilibria with its two neighbouring solids. It's a magnet in rev-vdW-DF2, with up to 0.3 μB on an atom, and the learned potentials that proposed its structures take no spin. In rev-vdW-DF2's tests of this slab with Cl, CO and an adatom, a finer k-mesh than the energies' moved an energy of adsorption by up to 0.005 eV (0.2%), and more held layers by 0.08 eV (3.8%), where the percentages are of those energies' mean size. The moments lie in the slab's held underside, and the calculated crystal has none. They vary by a few μB a cell with the method and the k-mesh, at little cost in energy. r²SCAN+rVV10 would make the clean slab a stronger magnet, and 10 meV an atom lower than without spin, but that state isn't used.", "method": "Plane-wave PAW DFT in our DFT code. rev-vdW-DF2 made the structures and vibrations, from starts that learned potentials proposed, and r²SCAN+rVV10, optB88-vdW and RPBE are single points on those structures. optB88-vdW is close kin to rev-vdW-DF2, so their agreement shows little, and RPBE has no dispersion, so it binds large fragments too weakly. A star marks what is adsorbed. Each fragment is alone in its cell on a clean face, where a film that grows is crowded and rough. Energies are electronic, with no zero-point energy unless they say so. The slab is Ti54Si36, with its lowest 48 atoms held, in a cell of 1.44 nm² by 25 Å, with a dipole correction. Its k-mesh is 2×2 shifted for structures and 3×3 shifted for energies, which are extrapolated from a Gaussian smearing of 0.2 eV. Each energy had a search for lower electronic states. rev-vdW-DF2's also tested for a magnet, and the other methods have spin only where it found one. Wavenumbers are with the slab held still, so by the reduced mass the stretch of a bond to one of its atoms is too low, by up to about half where that atom is much the lighter. Reactants and products are each at their lowest found, and apart, from runs that aren't among those timed here. For a metal complex that any cycle doses, a whole silane, H2, O2, O3 and N2O, that is only among the forms in which it lands from the gas. Free molecules and solids were relaxed in rev-vdW-DF2 too, in cells and meshes of their own, and each method has one cutoff for them and the slab. Atoms count as bonded within 1.22 times the sum of their covalent radii plus 0.1 Å, and hollows of different stacking aren't told apart.", "search": "The learned potential PET-MAD began 18 scans and 40 guesses with the bonds half made, and refined the lowest, which it also tried at 24 other places. Another learned potential climbed from 32 copies of the lowest tops. DFT tried 2 of the lowest paths, and a lower one may exist. Moves between sites and conformers are taken to be faster than the step. One calculator jumped between all these structures, which is the likely cause of any warning on its trajectory's energy.", "known_errors": ["Against 15 barriers of small molecules on Ru, Rh, Ir and NiAl, derived from measurements (three are those of functionals that match molecular beams, one of them RPBE), the mean absolute error was 0.41 eV (46% of the mean size) in rev-vdW-DF2, 0.50 (55%) in r²SCAN+rVV10, 0.35 (39%) in optB88-vdW and 0.16 (18%) in RPBE. On average rev-vdW-DF2 put the 7 from the gas 0.56 eV (77%) too low, the 5 splittings on the surface 0.29 eV (31%) too low and the 3 recombinations 0.28 eV (22%) too high. In rev-vdW-DF2, 29 differences between them of over 0.2 eV (0.87 on average) were 58% off, and 86% had the right sign. So rev-vdW-DF2 missed our pass mark (0.2 eV and 25%, with differences under 50% off and 85% right in sign). RPBE met it. Trends between faces are barely tested. No measured case had a halogen, a precursor or a large ligand, or was on Mo or a silicide.", "In all 26 whole reactions that were checked against tabulated enthalpies (of metal halides, carbonyls and RuO₄), all four methods put the way from the gaseous precursor to the film too far uphill, by a mean 1.6 to 1.9 eV a molecule (47% to 57% of the mean size). Their spread doesn't show this error, and how it's shared among the steps is unknown.", "A random 162 steps were searched again on PET-MAD alone, about three times as hard and from another seed. In rev-vdW-DF2 its top was over 0.1 eV lower (about 14% of a typical barrier) in 24, and that much higher in 11. Only 10 of the lower ones were converged saddles that lead to the products, and those were at most 0.5 eV lower.", "As a test of the program alone, VASP made r²SCAN+rVV10 single points on the same structures for 1099 steps of smaller fragments without spin. Its barriers differed from our DFT code's by a mean 0.004 eV (0.6% of their mean size), and by at most 0.03."], "outcome": "The top is a saddle that was converged on DFT's forces, with a negative curvature along its mode. DFT relaxations from its two sides gave the structures before and after it. Those could stop at 0.05 eV/Å, so either may be a shelf and no true minimum.", "top_above_the_reactants_eV": {"rev-vdW-DF2": 0.05, "r²SCAN+rVV10": 0.09, "optB88-vdW": 0.1, "RPBE": 0.12, "range": "0.07 eV, of values near zero (0.05 eV without RPBE)"}, "top_above_the_free_molecule_eV": {"rev-vdW-DF2": -2.7, "r²SCAN+rVV10": -2.83, "optB88-vdW": -2.67, "RPBE": -1.26, "range": "1.57 eV, 66% of their mean size (0.16 eV without RPBE)", "signs": "agree"}, "reaction_energy_eV": {"rev-vdW-DF2": -2.29, "r²SCAN+rVV10": -2.37, "optB88-vdW": -2.17, "RPBE": -1.97, "range": "0.40 eV, 18% of their mean size (0.20 eV without RPBE)", "signs": "agree"}, "rates": {"about": "By transition-state theory, at kT/h over the highest in free energy of the top and the two sides, with no tunnelling, diffusion or count of equivalent paths. Where two fragments meet, a constant is per site, and is to be multiplied by both coverages. The adsorbate's atoms vibrate harmonically on a rigid slab, with imaginary modes and those under 50 cm⁻¹ raised to that, which understates the entropy of what is loosely bound.", "°C": [200, 300, 400], "forward": {"rev-vdW-DF2_zero_point_change_to_the_top_eV": -0.02, "rev-vdW-DF2_prefactor_over_the_top_at_300_°C_per_s": "2.7e+12", "log10_rate_constant_per_s": {"rev-vdW-DF2": [12.1, 12.1, 12.2], "r²SCAN+rVV10": [11.6, 11.8, 11.9], "optB88-vdW": [11.5, 11.6, 11.8], "RPBE": [11.3, 11.6, 11.7], "range": [0.8, 0.5, 0.5], "range_without_RPBE": [0.6, 0.5, 0.4]}}, "backward": {"rev-vdW-DF2_zero_point_change_to_the_top_eV": 0.0, "rev-vdW-DF2_prefactor_over_the_top_at_300_°C_per_s": "5.6e+12", "log10_rate_constant_per_s": {"rev-vdW-DF2": [-12.1, -7.8, -4.7], "r²SCAN+rVV10": [-13.5, -8.9, -5.7], "optB88-vdW": [-11.5, -7.3, -4.3], "RPBE": [-9.5, -5.6, -2.9], "range": [4.0, 3.3, 2.8], "range_without_RPBE": [2.0, 1.6, 1.4]}}, "from_the_gas": {"about": "Of an ideal gas that is trapped at every collision, and then either leaves or takes this step, on 15 sites a nm².", "collisions_per_site_and_s_at_10_Pa": [5900.0, 5300.0, 4900.0], "log10_chance_per_collision": {"rev-vdW-DF2": [0.0, 0.0, 0.0], "r²SCAN+rVV10": [0.0, 0.0, 0.0], "optB88-vdW": [0.0, 0.0, 0.0], "RPBE": [0.0, 0.0, 0.0], "range": [0.0, 0.0, 0.0], "range_without_RPBE": [0.0, 0.0, 0.0]}}}, "in_rev-vdW-DF2": {"apart": {"TiCl4*": "Ti to 1 Si and 2 Ti; Cl to 1 Ti (×3)", "TiCl3*": "Ti to 3 Si and 4 Ti; Cl to 1 Ti (×3)", "Cl*": "Cl to 3 Ti"}, "along_the_path": {"before": {"eV_against_the_top_on_the_structures_mesh": -0.01, "parting_Ti1–Cl3_Å": 2.48, "bonded": "Ti to 3 Si and 4 Ti; Cl to 1 Ti (×3)"}, "top": {"eV_against_the_top_on_the_structures_mesh": 0.0, "parting_Ti1–Cl3_Å": 2.54, "bonded": "Ti to 3 Si and 3 Ti; Cl to 1 Ti (×3)"}, "after": {"eV_against_the_top_on_the_structures_mesh": -2.15, "parting_Ti1–Cl3_Å": 4.57, "bonded": "Ti to 3 Si and 4 Ti; Cl to 1 Ti (×3); Cl to 3 Ti"}}, "at_the_top": {"bonds_to_the_slab_Å": {"Ti1–Si(s)": [2.84, 3.1, 3.13], "Ti1–Ti(s)": [3.03, 3.32, 3.35], "Cl2–Ti(s)": [2.34], "Cl3–Ti(s)": [2.33], "Cl5–Ti(s)": [2.38]}, "own_bonds_Å": {"Ti1–Cl2": 2.49, "Ti1–Cl3": 2.54, "Ti1–Cl4": 2.3, "Ti1–Cl5": 2.46}, "bader_charge_e": -0.77, "bader_charges_e": {"Ti1": 1.61, "Cl2": -0.61, "Cl3": -0.62, "Cl4": -0.53, "Cl5": -0.62}, "work_function_eV": {"clean": 4.54, "with_it": 5.21}, "d_band_centre_of_the_bonded_atoms_when_clean_eV": 1.02, "moment_of_the_cell_μB": {"clean": 2.07, "with_it": 1.67}, "largest_move_of_a_slab_atom_Å": 0.26, "wavenumbers_cm-1": "8i 56 66 71 77 112 139 151 174 214 223 273 287 295 351", "structure_Å": "Ti1 0.00 0.00 1.83; Cl2 -0.10 -2.45 2.27; Cl3 1.67 1.87 2.25; Cl4 0.29 -0.08 4.11; Cl5 -2.20 0.96 2.36; Ti(s) -0.11 0.03 -1.19; Ti(s) 2.02 1.89 -0.05; Ti(s) 0.34 -2.73 -0.01; Si(s) 2.02 -0.80 0.00; Si(s) -1.95 -1.39 -0.14; Si(s) -0.50 2.33 -0.20; Ti(s) -2.74 1.00 0.05"}}, "doubts": ["Some of these results are doubtful; see the notes after them."], "notes_on_the_results": {"doubts": ["TiCl4* has no spin in r²SCAN+rVV10, which would make the slab a stronger magnet. Its energy includes rev-vdW-DF2's change with spin less the clean slab's, of -0.01 eV.", "TiCl4* had the program's warning on its electronic state: unconfirmed state.", "TiCl3* has no spin in r²SCAN+rVV10, which would make the slab a stronger magnet. Its energy includes rev-vdW-DF2's change with spin less the clean slab's, of -0.03 eV.", "TiCl3* had the program's warning on its electronic state: changed order, unconfirmed state.", "Cl* has no spin in r²SCAN+rVV10, which would make the slab a stronger magnet. Its energy includes rev-vdW-DF2's change with spin less the clean slab's, of -0.03 eV.", "Cl* had the program's warning on its electronic state: unconfirmed state.", "The top has no spin in r²SCAN+rVV10, which would make the slab a stronger magnet. Its energy includes rev-vdW-DF2's change with spin less the clean slab's, of -0.02 eV.", "The top had the program's warning on its electronic state: unconfirmed state.", "On PET-MAD the molecule broke as it landed in 53 of 112 tries, so it probably also has a faster way to split than this one."]}, "run_times": ["a search for a fragment's poses with the learned potential PET-MAD (95 atoms): 1,214 s on 16 vCPUs (AMD EPYC).", "a search for a step's saddles with the learned potential PET-MAD (95 atoms): 1,937 s on 16 vCPUs (Intel Xeon).", "rev-vdW-DF2 search for a saddle and its ends in our DFT code, with the learned potential PET-MAD choosing the steps (95 atoms): 4,245 s on 16 vCPUs (AMD EPYC).", "rev-vdW-DF2 relaxation of a slab in our DFT code (90 atoms): 360 s on 16 vCPUs (AMD EPYC).", "rev-vdW-DF2 single point on a slab in our DFT code, with a search for lower electronic states, 5 runs (90 to 95 atoms): 38 to 9,352 s each on 16 vCPUs (AMD EPYC, Intel Xeon).", "r²SCAN+rVV10 single point on a slab in our DFT code, with a search for lower electronic states, 2 runs (90 to 95 atoms): 222 to 334 s each on 16 vCPUs (AMD EPYC, Intel Xeon).", "optB88-vdW single point on a slab in our DFT code, with a search for lower electronic states, 2 runs (90 to 95 atoms): 889 to 2,547 s each on 16 vCPUs (AMD EPYC, Intel Xeon).", "RPBE single point on a slab in our DFT code, with a search for lower electronic states, 2 runs (90 to 95 atoms): 1,175 to 1,249 s each on 16 vCPUs (AMD EPYC, Intel Xeon).", "searches for saddles and their ends with a learned potential, and not DFT (95 atoms): 32 s on one shared H100.", "rev-vdW-DF2 force constants of an adsorbate by finite differences in our DFT code (95 atoms): 2,071 s on 16 vCPUs (Intel Xeon)."]}